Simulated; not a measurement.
{"property": "core-level binding energies and their shifts (XPS)", "surface": "TiN(111), with a full layer of O in the places of the next N, and H on one O in three", "species": "AlMe2(OiPr) (isopropoxodimethylaluminium), after a reaction on the surface. It has become C5H14AlO (with H from the slab, bonded to the surface's O). Within the slab 1 O–H bond opened.", "structure_from": "r²SCAN+rVV10 in our DFT code relaxed it, after a search with a learned potential. That search was for the whole adsorbate and met this product on the way, so other products may lie lower, and the barrier to it wasn't calculated. In that functional it lies at -2.59 eV from the clean slab and the free adsorbate.", "series": ["Core levels of the products of the adsorption of compounds of Al on TiN(111), with a full layer of O in the places of the next N, and H on one O in three, changing the ligands", "Core levels of the products of the adsorption of AlMe2(OiPr) on the metals, nitrides and oxides that meet in selective deposition, changing the surface", "Core levels of the products of the adsorption of AlMe2(OiPr) on TiN(111), changing how the surface is ended"], "slab": "The slab was cut from the bulk crystal, with 7 atomic layers, of which 4 are Ti. The lowest 3 are held at the bulk's places. A held layer of O covers its back. Here its cell has 48 Ti, 36 N, 25 O, 17 H, Al and 5 C in all, on 0.93 nm², which makes 1.08 of the added species per nm². The full, ordered layer is an idealised ending.", "definition": "A binding energy is the energy that takes one electron out of that atom's core shell, with the other electrons relaxed and the nuclei held, as in the main line of an X-ray photoelectron spectrum (XPS). It counts from the Fermi level. For a shift from a gas, the clean face's work function is added. A shift is this line less the other, so that a positive one is a higher binding energy. Its initial-state part is the change in the depth of the shell's Kohn–Sham level without a hole, and its final-state part is the rest, which is negative where the hole is better screened. Satellites, multiplets and vibrations are left out.", "method": "Plane-wave PAW DFT in VASP 6.6.1, in r²SCAN, RPBE and PBEsol, all on that one structure, with a cutoff of 450 eV, real-space projectors, Gaussian smearing of 0.15 eV, a shifted 3×3 mesh, and the Coulomb kernel cut off across the vacuum. The PAW files are Ti_sv, N_GW, O, H, Al_GW and C. Each energy is the difference of two self-consistent total energies, with and without the hole (ΔSCF). The hole is spherical and has no spin, and the rest of the core is frozen. The runs have no spin. The electron goes to the Fermi level. Our own classical correction, for a charge and its mirror image with the calculated dipole, takes out the repulsion of the hole's periodic images. Charges are Bader's, from critic2, and count the hole's own. They're only a rough guide to a shift, since a hole makes its atom's basin swell, and the border between two atoms of one element moves easily. So a species' gain of Bader electrons overstates what the hole draws from the slab, most of all where its atom is bonded to the surface. A bond here is a distance within about 0.4 Å of the sum of two covalent radii. For H that is 0.3 Å, so a line's fragment may be named without an H that bridges to the surface.", "scale": "The calculation gives only differences, so each functional is made to match one measured line of each element, which no shift depends on: Al 2p3/2 at 72.7 eV from the Fermi level in aluminium (as given by Preobrajenski et al., 2021); O 1s at 539.9 eV in H2O gas (as given by Ozaki et al., 2016); C 1s at 290.84 eV in CH4 gas (as given by Wang and Chong, 2025); N 1s at 405.52 eV in NH3 gas (as given by Jana and Herbert, 2023); Ti 2p3/2 at 453.8 eV from the Fermi level in titanium (as given by the X-Ray Data Booklet).", "known_errors": "Our lab check was on faces of metals, clean and with atoms or small molecules. r²SCAN missed 19 measured shifts of the substrate's own top atoms by 0.07 eV on average, or 20% of their mean size (RPBE by 0.06 eV and PBEsol by 0.06 eV), and by 0.1 at most, and had the right sign in 15 of the 15 of 0.2 eV or more. It missed 34 binding energies by 0.20 eV on average, or 0.05% (RPBE by 0.26 eV and PBEsol by 0.27 eV), and by 0.7 at most. In a change of those from one species or surface to another it missed by 0.29 eV, or 23% of the changes' mean size. That met our own marks. It had no case like this one, with such a species on this sort of substrate, so these values' errors may be larger. The scale of Al and Ti is set in a metallic crystal, and carries over to other materials less well. On such scales r²SCAN's binding energies of gases were off from measurements by -0.1 to +0.1 eV for Sn, -1.2 to -0.3 eV for Ti, -1.1 to -0.3 eV for Cr, +0.3 to +0.4 eV for Fe and +0.2 to +0.9 eV for Co (at most 0.3%), and no other element was tested. A distance between such a line and another element's has that error too, and shifts between like compounds should be surer. On the molecules by which we chose the PAW files, r²SCAN's shifts differed on average from those of all-electron PySCF, whose whole core relaxes, by 0.15 eV for Al (6%; 6 molecules; 0.09 eV in the final-state part alone), 0.03 eV for O (2%; 8 molecules; 0.05 eV in the final-state part alone), 0.05 eV for C (1%; 10 molecules; 0.03 eV in the final-state part alone), 0.04 eV for N (1%; 8 molecules; 0.02 eV in the final-state part alone) and 0.09 eV for Ti (3%; 3 molecules; 0.10 eV in the final-state part alone). In tests on Al, Cu or Ru, a line moved by 0.02 eV on average and 0.07 at most with the holes twice as far apart, at the same coverage (6 holes, in PBEsol); by 0.01 eV on average and 0.02 at most with a finer k-mesh (6 holes, in PBEsol); by 0.04 eV on average and 0.14 at most with a cutoff of 600 eV and exact projectors (6 holes, in r²SCAN). At the top of a tall species the holes' distance moved one by 0.11 eV. No thicker slab of a metal was tested. No shift of a surface species from a free molecule was checked against measurements, and such a one also has the error of the face's vacuum level. The lines are for this coverage, and include the field of the species in the other cells. In three PBEsol tests outside metals, a quarter of the coverage moved a line by 0.14 to 0.37 eV, or 14 to 27% of the species' change to the vacuum level. A line also depends on its structure: bonds 0.02 Å shorter moved one molecule's Hf 4f by 0.22 eV.", "substrate": {"about": "Its own lines are of a hole in a supercell of 128 atoms of the bulk crystal, at the slab's calculated lattice. The scales' crystals have lattices of their own, so even a pure metal's line can differ a little from the one that sets its scale.", "binding_energy_eV": {"Ti 2p3/2": {"r²SCAN": 454.73, "RPBE": 454.75, "PBEsol": 454.76}, "N 1s": {"r²SCAN": 397.22, "RPBE": 397.22, "PBEsol": 397.43}}, "clean_face's_work_function_eV": {"r²SCAN": 3.48, "RPBE": 3.35, "PBEsol": 3.56}, "work_function_with_the_species_in_r²SCAN_eV": 3.43}, "lines": [{"line": "Al 2p3/2", "atom": "Al1", "which_is": "Al in C5H14AlO, bonded to O and 2 C, and to O of the surface", "atoms_like_it_with_itself": 1, "bond_lengths_ang": {"O": [1.85], "C": [1.97, 1.97], "surface O": [1.82]}, "height_over_the_clean_face's_outermost_heavy_atom_ang": 1.9, "doubt": "With a hole in every cell the work function is under 2 eV, so the species probably draws too many electrons. In one such test, putting the holes twice as far apart cut those by 30%, and the line by 0.11 eV.", "binding_energy_eV": {"r²SCAN": 74.09, "RPBE": 74.07, "PBEsol": 73.91}, "shifts": [{"from": "free AlMe2(OiPr)'s Al bonded to O and 2 C", "eV": {"r²SCAN": -1.87, "RPBE": -1.92, "PBEsol": -1.91}, "initial-state_part_in_r²SCAN_eV": -0.2, "final-state_part_in_r²SCAN_eV": -1.67}], "in_r²SCAN": {"bader_charge_without_and_with_the_hole_e": [2.38, 2.61], "species'_gain_of_bader_electrons_with_the_hole": 0.32, "correction_for_the_hole's_images_already_included_eV": -0.19}}, {"line": "O 1s", "atom": "O2", "which_is": "O in C5H14AlO, bonded to H, C and Al", "atoms_like_it_with_itself": 1, "bond_lengths_ang": {"H": [1.04], "C": [1.46], "Al": [1.85]}, "hydrogen_bonds": ["donated to O, 1.43 Å from the H"], "height_over_the_clean_face's_outermost_heavy_atom_ang": 2.1, "doubt": "With a hole in every cell the work function is under 2 eV, so the species probably draws too many electrons. In one such test, putting the holes twice as far apart cut those by 30%, and the line by 0.11 eV.", "binding_energy_eV": {"r²SCAN": 533.69, "RPBE": 533.66, "PBEsol": 533.64}, "shifts": [{"from": "free AlMe2(OiPr)'s O bonded to C and Al", "eV": {"r²SCAN": 0.37, "RPBE": 0.31, "PBEsol": 0.28}, "initial-state_part_in_r²SCAN_eV": 1.64, "final-state_part_in_r²SCAN_eV": -1.27}], "in_r²SCAN": {"bader_charge_without_and_with_the_hole_e": [-1.36, -0.8], "species'_gain_of_bader_electrons_with_the_hole": 0.25, "correction_for_the_hole's_images_already_included_eV": -0.23}}, {"line": "C 1s", "atom": "C3", "which_is": "C in C5H14AlO, bonded to 3 H and Al", "atoms_like_it_with_itself": 2, "bond_lengths_ang": {"H": [1.1, 1.1, 1.1], "Al": [1.97]}, "height_over_the_clean_face's_outermost_heavy_atom_ang": 2.7, "doubt": "With a hole in every cell the work function is under 2 eV, so the species probably draws too many electrons. In one such test, putting the holes twice as far apart cut those by 30%, and the line by 0.11 eV.", "binding_energy_eV": {"r²SCAN": 284.51, "RPBE": 284.49, "PBEsol": 284.49}, "shifts": [{"from": "free AlMe2(OiPr)'s C bonded to 3 H and Al", "eV": {"r²SCAN": -1.59, "RPBE": -1.72, "PBEsol": -1.63}, "initial-state_part_in_r²SCAN_eV": -0.32, "final-state_part_in_r²SCAN_eV": -1.27}], "in_r²SCAN": {"bader_charge_without_and_with_the_hole_e": [-0.73, -1.38], "species'_gain_of_bader_electrons_with_the_hole": 0.34, "range_of_the_like_atoms'_initial-state_shifts_from_this_one_eV": [0.0, 0.07], "correction_for_the_hole's_images_already_included_eV": -0.16}}, {"line": "C 1s", "atom": "C4", "which_is": "C in C5H14AlO, bonded to H, O and 2 C", "atoms_like_it_with_itself": 1, "bond_lengths_ang": {"H": [1.09], "O": [1.46], "C": [1.51, 1.52]}, "height_over_the_clean_face's_outermost_heavy_atom_ang": 3.2, "doubt": "With a hole in every cell the work function is under 2 eV, so the species probably draws too many electrons. In one such test, putting the holes twice as far apart cut those by 30%, and the line by 0.11 eV.", "binding_energy_eV": {"r²SCAN": 288.0, "RPBE": 287.86, "PBEsol": 287.85}, "shifts": [{"from": "free AlMe2(OiPr)'s C bonded to H, O and 2 C", "eV": {"r²SCAN": -0.42, "RPBE": -0.58, "PBEsol": -0.53}, "initial-state_part_in_r²SCAN_eV": 0.6, "final-state_part_in_r²SCAN_eV": -1.02}], "in_r²SCAN": {"bader_charge_without_and_with_the_hole_e": [0.47, -0.59], "species'_gain_of_bader_electrons_with_the_hole": 0.44, "correction_for_the_hole's_images_already_included_eV": -0.15}}, {"line": "C 1s", "atom": "C5", "which_is": "C in C5H14AlO, bonded to 3 H and C", "atoms_like_it_with_itself": 2, "bond_lengths_ang": {"H": [1.09, 1.09, 1.09], "C": [1.52]}, "height_over_the_clean_face's_outermost_heavy_atom_ang": 3.0, "doubt": "With a hole in every cell the work function is under 2 eV, so the species probably draws too many electrons. In one such test, putting the holes twice as far apart cut those by 30%, and the line by 0.11 eV.", "binding_energy_eV": {"r²SCAN": 285.9, "RPBE": 285.82, "PBEsol": 285.76}, "shifts": [{"from": "free AlMe2(OiPr)'s C bonded to 3 H and C", "eV": {"r²SCAN": -0.91, "RPBE": -1.09, "PBEsol": -1.0}, "initial-state_part_in_r²SCAN_eV": 0.15, "final-state_part_in_r²SCAN_eV": -1.06}], "in_r²SCAN": {"bader_charge_without_and_with_the_hole_e": [0.02, -1.14], "species'_gain_of_bader_electrons_with_the_hole": 0.39, "range_of_the_like_atoms'_initial-state_shifts_from_this_one_eV": [0.0, 0.08], "correction_for_the_hole's_images_already_included_eV": -0.13}}, {"line": "O 1s", "atom": "O6", "which_is": "surface O bonded to 3 Ti, and to Al of the species", "atoms_like_it_with_itself": 1, "bond_lengths_ang": {"Ti": [2.09, 2.1, 2.12], "species Al": [1.82]}, "height_over_the_clean_face's_outermost_heavy_atom_ang": 0.0, "binding_energy_eV": {"r²SCAN": 531.2, "RPBE": 531.05, "PBEsol": 531.24}, "in_r²SCAN": {"bader_charge_without_and_with_the_hole_e": [-1.46, -0.91], "correction_for_the_hole's_images_already_included_eV": -0.02}}, {"line": "O 1s", "atom": "O7", "which_is": "surface O bonded to 3 Ti", "atoms_like_it_with_itself": 1, "bond_lengths_ang": {"Ti": [2.01, 2.01, 2.03]}, "hydrogen_bonds": ["accepted from O, 1.43 Å from the H"], "height_over_the_clean_face's_outermost_heavy_atom_ang": -0.1, "binding_energy_eV": {"r²SCAN": 530.48, "RPBE": 530.35, "PBEsol": 530.56}, "in_r²SCAN": {"bader_charge_without_and_with_the_hole_e": [-1.28, -0.82], "correction_for_the_hole's_images_already_included_eV": -0.01}}], "agreement_of_the_functionals": {"shifts_whose_sign_they_agree_on": 5, "shifts_whose_sign_they_disagree_on": 0, "their_mean_span": "0.12 eV, or 12% of the shifts' mean size"}, "clean_face's_top_atoms'_binding_energies_in_r²SCAN_eV": ["O bonded to H and 3 Ti, 0.0 Å deep: 532.67", "O bonded to 3 Ti, 0.1 Å deep: 530.14"], "structure": {"about": "In Å, with z along the outward normal. The atoms with lines are numbered, and the rest of the species and the slab's nearest atoms follow.", "cell_ang": [[10.347, 0.0, 0.0], [-5.174, 8.961, 0.0], [0.0, 0.0, 24.0]], "atoms": ["Al1 0.00 0.00 0.00", "O2 0.00 1.84 0.23", "C3 -1.66 -0.65 0.84", "C4 0.47 2.66 1.34", "C5 1.94 2.97 1.15", "O6 0.01 -0.02 -1.82", "O7 0.01 2.95 -1.96", "H -0.01 2.40 -0.64", "C 1.63 -0.71 0.85", "H 1.70 -1.81 0.78", "H 1.59 -0.51 1.93", "H 2.57 -0.27 0.50", "H -1.80 -1.74 0.80", "H -2.57 -0.16 0.48", "H -1.61 -0.42 1.91", "C -0.40 3.90 1.40", "H -0.10 4.52 2.25", "H -1.45 3.63 1.51", "H -0.28 4.49 0.49", "H 0.32 2.04 2.23", "H 2.53 2.06 1.07", "H 2.09 3.56 0.24", "H 2.31 3.55 2.00", "H -2.61 7.45 -0.93", "H -2.55 -1.48 -0.93", "Ti -1.74 2.96 -2.96", "Ti 0.88 4.46 -2.95", "Ti 0.91 1.47 -3.02", "Ti -1.70 0.02 -3.03", "Ti 0.81 -1.54 -3.03", "O 2.59 4.44 -1.98", "O -2.57 7.42 -1.89", "O -2.58 -1.53 -1.89", "N -0.85 1.46 -4.19", "N -0.85 4.44 -4.19", "N 1.73 2.96 -4.20", "O 0.01 5.93 -1.98", "N 1.74 -0.04 -4.18", "N -0.86 -1.53 -4.18", "O -2.56 1.46 -1.98", "O -2.58 4.44 -1.98", "O 2.59 1.45 -1.98", "O 0.01 -3.02 -1.97", "H 5.18 2.94 -0.90", "Ti 0.01 2.95 -5.40", "Ti 3.38 2.95 -3.00", "Ti -1.67 5.87 -3.00"]}, "run_times": ["the ground state of a slab in VASP, in PBEsol and then RPBE and then r²SCAN (132 atoms): 2,508 s on 16 vCPUs (AMD EPYC).", "a core hole of a slab in VASP, in PBEsol and then RPBE and then r²SCAN, 7 runs (132 atoms): 2,821 to 4,581 s each on 16 vCPUs (AMD EPYC, Intel Xeon)."]}